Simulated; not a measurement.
{"formula": "Li4GeS4", "space_group": "Pnma", "property": "lattice thermal conductivity", "of": {"temperature_K": 300}, "method": {"name": "the phonons' Boltzmann equation with three-phonon, four-phonon and isotope scattering, and wave-like tunnelling between branches, on forces from r²SCAN", "program": "The DFT code, phono3py 4.13 and FourPhonon 1.3, with our own scripts for the force constants", "known_error": "In our tests near 300 K, some in PBEsol, crystals that were too anharmonic for this method or had imaginary modes came out at 0.3 to 4 times the measured value."}, "notes": ["An element's sites are numbered in the order in which the structure lists them.", "Wavevectors q are in the reciprocal axes of the conventional cell.", "The remaining notes are on the crystal's structure and ground state.", "The gap in r²SCAN is typically 20 to 30% too narrow, by our tests."], "caution": "Some of these results are doubtful; see the notes after them.", "structure": {"cell": {"a": 14.056, "b": 7.744, "c": 6.172}, "sites": [["Li", "4a", 0, 0, 0], ["Li", "4c", 0.0874, 0.25, 0.3724], ["Li", "8d", 0.1778, 0.5012, 0.8135], ["Ge", "4c", 0.4112, 0.25, 0.851], ["S", "4c", 0.0621, 0.25, 0.7684], ["S", "4c", 0.414, 0.25, 0.2091], ["S", "8d", 0.1563, 0.5141, 0.2186]], "relaxed_in": "r²SCAN", "starting_structure": "a measured one from the Crystallography Open Database"}, "values": {"conductivity_W_per_m_K": null}, "ground_state": {"method": "r²SCAN", "program": "dft", "energy_above_hull_meV_per_atom": 0, "magnetic_order": "none"}, "notes_on_the_results": {"notes": ["The conductivity isn't settled, since at 300 K the calculated widths of its phonons are on average 27.9% of their frequencies, counting none as over 100%, and we trust this perturbation theory only up to 8%. Without four-phonon scattering, whose calculated rates are unsure once they are so high, the mean width would be 11.1%. The fitted force constants give no imaginary phonon.", "The solution itself came to 0.57 W/(m K), as a mean over directions. That and the figures below may be far off, and count as no values. In our tests, crystals that were too anharmonic mostly came out at 0.4 to 0.9 times their measured conductivities, but CuI at 4 times. The force constants were fitted to the forces in 40 randomly displaced supercells, with Born charges found by perturbation theory with r²SCAN.", "By direction, the solution came to 0.49 W/(m K) along a, 0.64 along b and 0.57 along c.", "The heat capacity is 1.92 MJ/(m³ K). In displacements as large as classical thermal motion's, the cubic forces are 21% of the harmonic ones. The strongest bonds set that figure, which says little of a loosely held atom. Over all the modes, most of which carry little heat, the phonons' widths are on average 27.9% of their frequencies, and would be 11.1% without four-phonon scattering. Four-phonon collisions make 35% of the scattering of those that carry the heat.", "Half of the heat is carried by phonons below 43 cm⁻¹, and nine tenths below 238, in a spectrum that reaches 485. Half is carried by free paths of over 1.0 nm, in modes that hold 0.48% of the heat capacity. Half is carried by phonons that are faster than 2.1 km/s, and half by those that live longer than 0.52 ps. These medians follow whichever modes still carry the heat, so more scattering can raise them.", "By frequency, in steps of 50 cm⁻¹ from zero, the shares of the heat are 52, 6, 7, 13, 13, 1, 1 and 2%, with 3% above 400. By branch, counted from the lowest at each wavevector, the first 6 carry 20, 11, 18, 4, 0 and 0%, and the other 102 together 46%.", "These are the 8 modes with the largest shares of the heat on this mesh of 147 wavevectors, each with its number of equivalent wavevectors, its frequency, speed and lifetime, and their joint share: branch 3 at q = (0, 1/7, 0), ×2, 32 cm⁻¹, 5.0 km/s, 6.2 ps, 12.3%; branch 1 at q = (0, 1/7, 0), ×2, 16 cm⁻¹, 2.6 km/s, 12 ps, 6.7%; branch 1 at q = (1/3, 0, 0), ×2, 18 cm⁻¹, 2.1 km/s, 12 ps, 6.1%; branch 2 at q = (0, 1/7, 1/7), ×4, 28 cm⁻¹, 2.8 km/s, 4.3 ps, 5.9%; branch 3 at q = (1/3, 1/7, 0), ×4, 41 cm⁻¹, 2.6 km/s, 4.4 ps, 3.8%; branch 1 at q = (1/3, 1/7, 0), ×4, 28 cm⁻¹, 2.8 km/s, 1.9 ps, 2.8%; branch 1 at q = (0, 1/7, 1/7), ×4, 27 cm⁻¹, 2.7 km/s, 1.4 ps, 1.8%; branch 4 at q = (1/3, 0, 0), ×2, 41 cm⁻¹, 3.5 km/s, 1.1 ps, 1.7%. The modes nearest Γ also stand for the longer waves that the mesh misses, so their shares, and those of the lowest frequencies, depend on the mesh. The four-phonon rates are sampled at random, so the lifetime and share of a mode that is scattered mostly that way can be far off.", "It would be 41% higher without four-phonon scattering, the same with one isotope of each element, and the same by relaxation times. Tunnelling between modes gives 74% of it, or 0.42 W/(m K), which is left out of the shares of the heat above. Our own correction for the longest sound waves, which phono3py's mesh samples poorly, gives 4% of the conductivity. In grains of 100 nm, whose walls scatter every phonon, it is 0.55 W/(m K), or 96% as much. That includes 0.42 W/(m K) of tunnelling, which was calculated again with the walls' scattering added to the modes' widths. Of the heat in those grains, tunnelling aside, half is carried below 61 cm⁻¹ and nine tenths below 243, and the lowest three branches carry 45%. With tunnelling, the conductivity within such a grain is 0.48 W/(m K) along a, 0.61 along b and 0.57 along c. Tunnelling isn't calculated again for the mean values without four-phonon scattering and with one isotope of each element, but is held at 0.42 W/(m K).", "By the fitted force constants, the lowest optical mode at Γ is 36 cm⁻¹, moving the atoms mostly along b, with 52% of its kinetic energy on S (31% on S3 and 13% on S1), 31% on Ge and 17% on Li (10% on Li1); and the lowest mode of the waves that double the cell, at q = (1/2, 0, 1/2), is 15 cm⁻¹, with 60% of its kinetic energy on Li (54% on Li1), 26% on S (22% on S3) and 13% on Ge. Under 40 cm⁻¹ the fit can be off by tens of cm⁻¹, and can hide a weak instability. A mode can be low because its atoms are heavy, so these shares needn't show which atom is held most loosely.", "At 300 K its phonons are strongly damped. Heat then also shifts their frequencies, which is left out, and can change the value by a third or more.", "In its harmonic spectrum, by frozen waves, a mode at Γ or on the zone's boundary is too soft, beside the calculation's noise, to be sure of its frequency or that it's real."]}, "run_times": {"this_property": ["Drawing of randomly displaced supercells: 3 s on 4 vCPUs (AMD EPYC).", "r²SCAN single point, 44 runs: from 11 s (180 atoms, 2 k-points) to 57 s (180 atoms, 2×2×2 k-mesh) on 16 vCPUs, summing to 16 min.", "r²SCAN DFPT permittivity and Born charges with their ground state (36 atoms, 18 k-points, further k-points of its own for the field's response): 47 s on 16 vCPUs (AMD EPYC).", "phono3py and FourPhonon, phonon Boltzmann transport with three-phonon scattering and randomly sampled four-phonon processes, after a fit of force constants to given forces (36 atoms, 147 three-phonon q-points): 7.4 min on 16 vCPUs (AMD EPYC).", "Together these used 6.5 vCPU-hours."]}}